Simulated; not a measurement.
{"formula": "Co2Ta2O7", "space_group": "C2/m", "property": "orbital make-up of the electronic states", "method": {"name": "r²SCAN+U (U = 2.3 eV on Co), with Löwdin's projections of the states", "program": "our DFT code", "known_error": "In our tests on eleven compounds of Cr to Ni, VASP's U, which acts on other orbitals than our DFT code's, gave the d states 1 to 9 points more of the valence edge, in one made the lowest empty state another band's, and moved the d states' centre up by up to 0.4 eV and the anion's p down by up to 0.6 in the five where those were compared, while another choice of orbitals often changes a share by 10 to 60% of itself."}, "notes": ["Our DFT code projects the states on free atoms' orbitals, made orthogonal by Löwdin's method, and our own script averages over energy, so counts and shares are approximate.", "A shell's centre is the mean energy of the middle 80% of its filled states, over all its element's atoms, and its marks are the means around their 10% and 90% points. Its count includes its share of the bonds, so a formally empty shell has one too.", "What a shell has below the lowest energy that is counted, as in the 2s bands of N, O and F, is left out, so its count can be short.", "Energies are from the valence-band top, and states are counted down to −12 eV. A shell may have gaps between its marks, so its centre is a mean and needn't be a level. Weight in a distant band can pull a mark far out, and the centre too.", "The U lowers the filled states of the shell that it acts on and raises the empty ones, so these figures depend on its size.", "The shares of the highest filled and the lowest empty state are means over any states that are degenerate with them. Those within 0.3 eV can differ, since a flatter band nearby can outweigh that state.", "The rest of the states lies in shells that aren't named, such as most elements' outer s, or in no orbital, as between the atoms. Most metals' empty p shells aren't projected on, so their neighbours' counts and shares take in part of that weight.", "These states are calculated without spin–orbit coupling, which would split Ta 5d.", "The remaining notes are on the crystal's structure and ground state.", "In our tests on oxides, the gap in r²SCAN with a U missed measured ones by 0.5 eV on average, and was about as often too wide as too narrow.", "r²SCAN+U can choose the wrong magnetic order, or give one to a crystal that really has none."], "caution": "The crystal's structure or ground state is in some doubt; see the notes after the results.", "structure": {"cell": {"a": 6.596, "b": 8.561, "c": 5.31, "beta": 100.41}, "sites": [["Co", "4g", 0, 0.3097, 0], ["Ta", "4i", 0.2579, 0, 0.3972], ["O", "2c", 0, 0, 0.5], ["O", "4i", 0.4403, 0, 0.7265], ["O", "8j", 0.2265, 0.1825, 0.2106]], "relaxed_in": "r²SCAN+U (U = 2.3 eV on Co)", "starting_structure": "a guess, made by putting other elements into a known structure and scaling its cell"}, "values": {"filled_shells": {"Co 3d": {"electrons_per_atom": 7.1, "centre_eV": -2.6, "lower_mark_eV": -5.2, "upper_mark_eV": -0.3}, "Ta 5d": {"electrons_per_atom": 2.4, "centre_eV": -4.38, "lower_mark_eV": -5.9, "upper_mark_eV": -2.1}, "O 2p": {"electrons_per_atom": 5.0, "centre_eV": -3.23, "lower_mark_eV": -5.5, "upper_mark_eV": -1.1}}, "shares_within_0.3_eV_of_the_valence_band_top_percent": {"Co 3d": 65, "O 2p": 33, "Ta 5d": 1, "the rest": 1}, "shares_within_0.3_eV_of_the_conduction_band_bottom_percent": {"Co 3d": 65, "Ta 5d": 24, "O 2p": 5, "the rest": 6}, "shares_of_the_highest_filled_state_percent": {"Co 3d": 51, "O 2p": 48, "the rest": 1}, "shares_of_the_lowest_empty_state_percent": {"Co 3d": 45, "Ta 5d": 29, "O 2p": 7, "the rest": 20}}, "ground_state": {"method": "r²SCAN+U", "program": "our DFT code", "energy_above_hull_meV_per_atom": 107, "magnetic_order": "antiferromagnetic"}, "notes_on_the_results": {"notes": ["The remaining notes are on the crystal's structure and ground state.", "The electrons with a U may settle in several states, and this is the lowest that a search found in this cell."]}, "run_times": {"this_property": ["Our DFT code, r²SCAN+U single point with density of states (22 atoms, 60 k-points, 693-point k-mesh for the density of states, spin-polarised): 51 s on 16 vCPUs (AMD EPYC)."]}}